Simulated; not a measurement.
{"formula": "TiBr4", "space_group": "Pa-3", "property": "relaxed structure and ground state", "method": {"name": "SCAN", "program": "VASP 6.6.1", "in_general": "The crystal is relaxed with density functional theory in VASP, a plane-wave PAW code, using SCAN, a meta-GGA functional, with spin. DFT starts from a learned potential's guess (PET-MAD or PET-OMat) where that lies near the starting structure, and from the starting structure too where the guess goes far. A few collinear magnetic orders are tried wherever a moment survives, and the relaxation keeps the starting symmetry unless such an order lowers it. All this is at 0 K, for perfectly ordered crystals, without zero-point energy, spin–orbit coupling, a Hubbard U or long-range dispersion forces. VASP gives the energies, forces and stresses, and our own optimiser moves the atoms and the cell, with the stress corrected for the finite cutoff."}, "structure": {"cell": {"a": 11.344}, "sites": [["Ti", "8c", 0.1296, 0.1296, 0.1296], ["Br", "8c", 0.2476, 0.2476, 0.2476], ["Br", "24d", 0.0092, 0.2473, 0.0135]], "relaxed_in": "SCAN", "starting_structure": "a measured one from the Crystallography Open Database", "before_relaxation": {"space_group": "Pa-3", "cell": {"a": 11.258}, "sites": [["Ti", "8c", 0.1311, 0.1311, 0.1311], ["Br", "8c", 0.248, 0.248, 0.248], ["Br", "24d", 0.0094, 0.2482, 0.0165]]}}, "values": {"volume_Å3_per_atom": 36.49, "density_g_per_cm3": 3.34, "formation_energy_eV_per_atom": -1.341, "band_gap_eV": 3.05, "least_direct_gap_eV": 3.05, "magnetic_order": "none"}, "measured": ["Measured at an unlisted temperature: a = 11.258 Å (Zhurnal Neorganicheskoi Khimii 35, 882, 1990; COD 1535632). The relaxed volume is 2.3% larger. In the measured cell, the relaxed fractional coordinates put every atom within 0.04 Å of its measured place."], "notes_on_the_results": {"notes": ["Relaxed TiBr₄: space group Pa-3, 40 atoms in the primitive cell, 36.49 Å³ per atom, 3.34 g/cm³", "Neighbours: Ti has 4 Br at 2.32 Å [TiBr₄ tetrahedron]. Br1 has 1 Ti at 2.32 Å. Br2 has 1 Ti at 2.32 Å.", "The strongest bonds, judged by their lengths, form separate TiBr₄ groups, and the shortest contact between those is Br–Br at 4.02 Å.", "Formation energy: −1.341 eV per atom, from ω-Ti (space group P6/mmm, ferrimagnetic in SCAN, unlike the real metal; SCAN puts this form 27 meV per atom lower than hcp Ti) and solid Br₂ (space group Cmce).", "Magnetism: no moments survive from a start with parallel spins.", "Band gap (SCAN): 3.05 eV, direct, at Γ."]}, "run_times": {"this_calculation": ["The learned potential PET-MAD, first guess at the structure, which DFT may not use (40 atoms): 17 s on 4 vCPUs (AMD EPYC).", "VASP, SCAN single point (40 atoms, 4 k-points, spin-polarised, light settings): 24 min on 4 vCPUs (AMD EPYC).", "The learned potential PET-OMat, finite-difference Hessian to precondition DFT's relaxation, 2 runs (40 atoms): 10 to 12 s each on 4 vCPUs (AMD EPYC).", "VASP, SCAN relaxation, 2 runs (40 atoms): 30 min (3×3×3 k-mesh, 5 steps) and 44 min (4 k-points, 10 steps) on 16 vCPUs (Intel Xeon).", "VASP, SCAN single point with band energies (40 atoms, 2×2×2 k-mesh, bands at 20 k-points): 34 min on 16 vCPUs (Intel Xeon).", "Together these used 30 vCPU-hours."]}}